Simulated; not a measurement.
{"formula": "La5Cu2", "space_group": "C2/c", "property": "relaxed structure and formation energy", "method": {"name": "r²SCAN", "program": "dft", "known_error": "On alloys and other crystals with few anions or none in our tests, it missed measured formation enthalpies by 0.05 eV per atom and volumes by 1.5% on average. Its competing phases and elements may have used any of our builds. Put on one zero, their energies agreed within 0.13 meV per atom in nine of ten, but about one magnetic run in fifty ended in another state."}, "notes": ["The hull is built from a list of measured and predicted phases of these elements, in the same method. Most of those were relaxed by a learned potential and then loosely by DFT, which in a few left the potential's cell as it was.", "In our tests the cohesive energies of 22 transition metals missed by 0.4 eV per atom on average, and a compound carries its elements' errors in proportion.", "The states at the Fermi level are averaged over about 0.1 eV.", "A label such as La1 counts that element's sites, in the structure's order.", "The formation energy is relative to double hcp La and fcc Cu.", "Our list of phases has no other structure of this formula, so none was compared."], "structure": {"cell": {"a": 17.628, "b": 6.851, "c": 7.118, "beta": 95.84}, "sites": [["La", "4e", 0, 0.0512, 0.25], ["La", "8f", 0.0918, 0.3918, 0.9594], ["La", "8f", 0.22, 0.063, 0.3071], ["Cu", "8f", 0.11, 0.1971, 0.567]], "relaxed_in": "r²SCAN", "before_relaxation": {"source": "a calculated one from the Alexandria database", "space_group": "C2/c", "cell": {"a": 17.682, "b": 6.784, "c": 7.228, "beta": 96.28}, "sites": [["La", "4e", 0, 0.072, 0.25], ["La", "8f", 0.0934, 0.3933, 0.9398], ["La", "8f", 0.2194, 0.0748, 0.3042], ["Cu", "8f", 0.1094, 0.1898, 0.5738]]}}, "values": {"formation_energy_eV_per_atom": -0.074, "energy_above_hull_meV_per_atom": 25, "cohesive_energy_eV_per_atom": 3.99, "band_gap_eV": 0.0, "states_at_fermi_level_per_eV_per_atom": 1.03, "unenhanced_sommerfeld_coefficient_mJ_per_K2_per_mol_of_atoms": 2.42, "density_g_per_cm3": 6.38, "volume_Å3_per_atom": 30.54, "magnetic_order": "none", "dimensions_of_bonding": 3, "is_polar": false, "nearest_neighbours_Å": {"La–Cu": 2.93}, "neighbours": {"La1": "4 Cu (2 at 2.98 and 2 at 2.99 Å) and 8 La at 3.61 to 3.86 Å", "La2": "3 Cu (1 at 2.93, 1 at 3.14 and 1 at 3.79 Å, the nearest two 129° apart) and 10 La at 3.61 to 4.17 Å [1 more Cu at 4.11 Å]", "La3": "3 Cu (1 at 2.96, 1 at 3.03 and 1 at 3.46 Å, the nearest two 96° apart) and 10 La at 3.66 to 4.06 Å", "Cu": "8 La at 2.93 to 3.79 Å"}, "energy_above_that_mixture_meV_per_atom": 25}, "notes_on_the_results": {"notes": ["DFT reaches this structure both by itself and after a learned potential has taken the relaxation's first steps. No distortion of lower symmetry was looked for, except any that an order of spins or orbitals brings, so the crystal may be unstable against one.", "No lower state came from starting with parallel or opposed spins. The first, coarse run had moments, which died in the relaxation."]}, "run_times": {"relaxation_and_ground_state": ["The learned potential PET-MAD, first guess at the structure, which DFT may not use (14 atoms): 17 s on 4 vCPUs (AMD EPYC).", "r²SCAN single point, 3 runs (14 atoms): from 23 s (90 k-points, light settings) to 87 s (30 k-points, spin-polarised) on 4 vCPUs (AMD EPYC), summing to 3.2 min.", "r²SCAN single point, 17 runs (14 atoms): from 22 s to 74 s (both of those: 90 k-points, spin-polarised, light settings) on 16 vCPUs (AMD EPYC), summing to 10 min.", "r²SCAN relaxation, 4 runs (14 atoms, spin-polarised): from 32 s (36 k-points, 5 steps) to 2.6 min (100 k-points, 9 steps) on 16 vCPUs (AMD EPYC), summing to 5.9 min.", "r²SCAN single point with band energies (14 atoms, 120 k-points, bands at 158 k-points): 32 s on 16 vCPUs (AMD EPYC).", "Together these used 4.7 vCPU-hours."]}}